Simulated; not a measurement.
{"formula": "CuScO2", "space_group": "P6_3/mmc", "property": "refractive index and optical absorption", "method": {"name": "r²SCAN by independent particles, moved to HSE06's gap, without excitons, local fields, phonons or spin–orbit coupling", "program": "dft", "known_error": "In our tests on 54 crystals with direct gaps over 1.2 eV, it missed the refractive index measured below the gap by 3% on average, while Abbe numbers were about a quarter too high, and absorption near the edge was often only half the measured."}, "notes": ["The onsets share the error of HSE06's gap. In our tests on 80 compounds of Cu or Ag, HSE06 missed the measured gap by 0.35 eV on average, and was usually too narrow.", "The remaining notes are on the crystal's structure and ground state.", "r²SCAN binds monovalent Cu in oxides too weakly against divalent Cu and the metal, by about 0.1 eV for each Cu atom in our test against measurement. So it makes Cu₂O unstable against CuO and Cu, though the real one is stable.", "r²SCAN puts Cu's and Ag's filled d levels too high, so such a compound's gap is typically 0.8 to 1.5 eV too narrow, and can close."], "values": {"refractive_index_at_long_wavelengths": 2.19, "electronic_permittivity": 4.81, "refractive_index_at_589_nm": 2.3, "refractive_index_at_589_nm_by_polarisation": {"across c": 2.36, "along c": 2.16}, "birefringence_at_long_wavelengths": 0.158, "birefringence_at_589_nm": 0.202, "abbe_number": 15, "onset_of_direct_absorption_at_1_per_μm_eV": 3.74, "onset_above_band_gap_eV": 0.08, "onset_of_direct_absorption_at_10_per_μm_eV": 3.81, "direct_absorption_at_589_nm_per_μm": 0, "efficiency_of_an_ideal_solar_cell_0.5_μm_thick_by_direct_absorption_percent": 0.4}, "structure": {"cell": {"a": 3.216, "c": 11.351}, "sites": [["Cu", "2c", "1/3", "2/3", 0.25], ["Sc", "2a", 0, 0, 0], ["O", "4f", "1/3", "2/3", 0.0895]], "relaxed_in": "r²SCAN", "starting_structure": "a measured one from the Crystallography Open Database"}, "ground_state": {"method": "r²SCAN", "program": "dft", "energy_above_hull_meV_per_atom": 12, "magnetic_order": "none"}, "notes_on_the_results": {"notes": ["Every transition is moved up by 1.17 eV, which makes the least direct gap 3.74 eV, as in HSE06. The band gap in HSE06 is 3.67 eV, and without phonons nothing is absorbed between the two.", "The transition across r²SCAN's least direct gap, at M, is allowed: its Kane energy 2|p|²/m is 1.6 eV, as a mean over polarisations (2.5 across c and 0.00 along c).", "Some polarisation reaches 1 per μm at 3.74 eV, and at 3.93 eV all of them do, a spread of 0.18 eV. By axis, it is first reached at 3.74 eV across c and 3.93 eV along c.", "Up to 11 eV, the mean ε₂, smoothed, has 5 peaks, of which the lowest in energy and the most prominent are 5.8 at 4.5 eV, 6.4 at 5.2 eV, 6.8 at 8.3 eV and 3.8 at 9.4 eV."]}, "run_times": {"this_property": ["HSE06 single point with band energies (8 atoms, 98 k-points, bands at 4 k-points): 27 s on 16 vCPUs (AMD EPYC).", "r²SCAN single point with independent-particle optics, 2 runs (8 atoms, 243 k-points): 11 s (1 k-point for the optics, 23 empty bands) and 2.5 min (34 empty bands) on 4 vCPUs.", "Together these used 18 vCPU-minutes."]}}